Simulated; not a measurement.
{"formula": "YPtSn2", "space_group": "P4/nmm", "property": "Bader charges", "method": {"name": "r²SCAN, with Bader's analysis of the density", "program": "our DFT code", "known_error": "In our tests on over 100 crystals, our DFT code's and VASP's mean charges of an element differed by 0.01 e in the median, and by about 0.3 e at most, in perchlorates, where our DFT code's match a calculation with all the electrons."}, "notes": ["Sites are numbered by element in the order of the structure's list, and are given only where an element's atoms differ by 0.05 e or more.", "A Bader charge is not an oxidation state: in a salt it's usually smaller, and in an alloy it also counts how the atoms share the space.", "Our own script averages the atoms' charges, and gives any maximum of the density on a bond between two like atoms of a non-metal or metalloid to those atoms.", "Electrons between the atoms, as in an electride, count as an atom's unless the density has a maximum there.", "The values leave out spin–orbit coupling.", "The remaining notes are on the crystal's structure and ground state.", "r²SCAN puts grey tin, the reference for Sn, about 0.1 eV per atom too far below white tin, the metal (against the real difference in Mehl et al., arXiv:2010.07168). So a metal's formation energy can be about 0.1 eV too high for each Sn atom, as our fit to measured intermetallics also finds, with a wide scatter. That changes its energy above the hull only where elemental Sn is a competing phase."], "caution": "The crystal's structure or ground state is in some doubt; see the notes after the results.", "structure": {"origin_choice": 2, "cell": {"a": 4.356, "c": 9.89}, "sites": [["Y", "2c", 0.25, 0.25, 0.2558], ["Pt", "2c", 0.25, 0.25, 0.8251], ["Sn", "2a", 0.75, 0.25, 0], ["Sn", "2c", 0.25, 0.25, 0.5593]], "relaxed_in": "r²SCAN", "starting_structure": "a calculated one from the Alexandria database"}, "values": {"mean_charges_e": {"Y": 1.74, "Pt": -1.66, "Sn": -0.04}, "charges_of_unlike_sites_e": {"Sn1": 0.24, "Sn2": -0.32}, "mean_basin_volumes_Å3": {"Y": 16.5, "Pt": 27.4, "Sn": 24.9}}, "ground_state": {"method": "r²SCAN", "program": "our DFT code", "energy_above_hull_meV_per_atom": 85, "magnetic_order": "none"}, "notes_on_the_results": {"notes": ["The remaining notes are on the crystal's structure and ground state.", "Another structure of this formula, one built by analogy with a form of YPtGe₂, in space group Immm, lies 8 meV per atom below the crystal."]}, "run_times": {"this_property": ["Our DFT code, r²SCAN single point with Bader charges (8 atoms, 486 k-points): 31 s on 4 vCPUs (Intel Xeon)."]}}